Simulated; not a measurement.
{"formula": "SiC", "space_group": "F-43m", "property": "a dopant's or impurity's charge states, levels and formation energy", "of": {"defect": "Nb on Si's site"}, "series": ["Guests on Si's site in SiC (F-43m)", "Nb on Si's site in different crystals"], "results": {"r²SCAN": {"method": {"name": "r²SCAN supercell at one k-point, searched from several starting structures in PBEsol, corrected for its size, and set against HSE06's band edges, with the energies of the states that are stable or nearly so from a larger supercell of 144 atoms", "program": "VASP 6.6.1 for the supercells and the alignment of the band edges, and our DFT code for the host's permittivities, gap in HSE06 and competing phases, with our own scripts for the search, the relaxations and the size correction", "known_error": "As it's run here, against 33 measured levels of 4d and 5d metals on a site (21 in Si or Ge), this method was 0.18 eV off on average, or 14% of the gap (35% at worst), and mostly too high, where guessing mid-gap is 26% off. Any that it didn't find in the gap (5) count as at its edge. That passed our mark. The tests of the method as it's run here weren't blind: the calculation, and our rules for which values count, were refined after results on those cases had been seen, though nothing was fitted to them. Formation energies were checked only for 8 interstitial 3d metals in Si, and were 0.43 eV (16%) from measured ones on average, and mostly too low.", "formation_energies": "They are VASP's, all raised by 0.01 eV, which is our DFT code's difference from it on single points at a charge of +1, each with its own elements. That is because VASP's PAW files here are lighter."}, "values": {"host_band_gap_in_HSE06_eV": 2.23, "stable_charges": [1, 0], "further_charges_may_be_stable": true, "transition_levels": [{"charges": "+1/0", "rests_on": "the carrier's orbital in the distorted cell without it, which avoids self-interaction", "above_valence_band_eV": 2.05, "below_conduction_band_eV": 0.17, "kind": "electron localised at the defect"}], "formation_energy_with_fermi_level_at_valence_band_top_eV": {"+1": 1.77, "0": 3.83}, "formation_energy_with_fermi_level_in_mid_gap_eV": 2.88, "growth_for_these_energies": {"favours_the_defect": "most", "chemical_potentials_from_elements_at_0_K_eV": {"Nb": -1.28, "Si": -0.59}, "in_equilibrium_with": ["elemental C", "solid Nb₆C₅ from the Materials Project"]}, "unpaired_electrons": {"+1": 0, "0": 1}, "capture_of_a_carrier": {"charge_before": 0, "captures": "hole", "zero_phonon_line_eV": 2.05, "relaxation_energy_eV": 0.29, "mean_phonon_energy_meV": 84, "huang_rhys_factor": 3.5, "classical_barrier_to_nonradiative_capture_eV": 2.63, "emission_peak_if_radiative_eV": 1.76, "emission_width_at_300_K_eV": 0.38}}, "bader_charges": {"method": "Bader's partition of r²SCAN's density in our DFT code, on VASP's structures and spins, in units of e. They are usually much smaller than formal charges.", "by_the_cell's_charge": {"+1": {"guest": 2.0, "atom_that_it_replaces": 2.89, "nearest_neighbours": [{"element": "C", "count": 4, "mean_charge": -2.52, "in_the_perfect_crystal": -2.89}]}}}, "second_code": {"method": "Our DFT code repeated the stable states in r²SCAN as single points on VASP's structures and spins, with its own PAW files and its own energies of the elements. It then searched each for a lower electronic state, with the spin free and the atoms held. The structures, the band edges, any change in a larger supercell and any hydrogen-like estimate are taken from the first calculation, so those aren't checked. For a localised carrier only the closed shell at its structure was repeated, since its energy is taken from that.", "levels_above_valence_band": {"(+1/0)": {"VASP_eV": 2.05, "dft_eV": 2.06, "difference_as_percent_of_the_gap": 0.3}}, "formation_energy_from_the_elements_in_mid_gap": {"VASP_eV": 2.19, "dft_eV": 2.2, "difference_as_percent": 0.4}, "search_by_charge": {"+1": "It found no state more than 0.05 eV lower."}}}, "HSE06": {"method": {"name": "HSE06 supercell at one k-point, with the atoms relaxed from where r²SCAN left them after a search in PBEsol, and corrected for its size, with r²SCAN's changes of energy in a larger supercell of 144 atoms", "program": "Our DFT code, after the semilocal runs in VASP 6.6.1, with our own scripts for the search, the relaxations and the size correction", "known_error": "As it's run here, against 33 measured levels of 4d and 5d metals on a site (21 in Si or Ge), this method was 0.12 eV off on average, or 10% of the gap (32% at worst), and mostly too high, where guessing mid-gap is 26% off. Any that it didn't find in the gap (6) count as at its edge. That passed our mark. The tests of the method as it's run here weren't blind: the calculation, and our rules for which values count, were refined after results on those cases had been seen, though nothing was fitted to them."}, "values": {"host_band_gap_eV": 2.23, "stable_charges": [1, 0], "further_charges_may_be_stable": true, "transition_levels": [{"charges": "+1/0", "rests_on": "a hydrogen-like model with r²SCAN's band mass", "above_valence_band_eV": 2.19, "below_conduction_band_eV": 0.04, "kind": "shallow donor"}]}}, "DD-RSH-CAM": {"method": {"name": "DD-RSH-CAM supercell at one k-point, with the atoms relaxed from where r²SCAN left them after a search in PBEsol, and corrected for its size, with r²SCAN's changes of energy in a larger supercell of 144 atoms", "program": "Our DFT code, after the semilocal runs in VASP 6.6.1, with our own scripts for the search, the relaxations and the size correction", "known_error": "As it's run here, against 31 measured levels of 4d and 5d metals on a site (21 in Si or Ge), this method was 0.17 eV off on average, or 13% of the gap (32% at worst), and mostly too high, where guessing mid-gap is 25% off. Any that it didn't find in the gap (6) count as at its edge. That passed our mark. It gave no value for 2 more. The tests of the method as it's run here weren't blind: the calculation, and our rules for which values count, were refined after results on those cases had been seen, though nothing was fitted to them."}, "values": {"host_band_gap_eV": 2.44, "stable_charges": [1, 0], "further_charges_may_be_stable": true, "transition_levels": [{"charges": "+1/0", "above_valence_band_eV": 2.37, "below_conduction_band_eV": 0.08}]}}}, "agreement": "The functionals r²SCAN, HSE06 and DD-RSH-CAM agree that this defect can turn positive (a donor level), and that it is stable at a charge of +1 and 0. A level counts here however deep it is, and needn't dope the crystal. Further charges may be stable in each. The one level that can be compared is (+1/0): r²SCAN, HSE06 and DD-RSH-CAM put it 92%, 98% and 97% of the way up their gaps, and differ by 6% of the gap. In HSE06 it is taken as shallow, with a hydrogen-like model's depth. These results aren't independent: the hybrids start from r²SCAN's structures and spins, or from each other's, and try no other charge, and r²SCAN takes HSE06's band edges.", "formation_energy_from_the_elements_in_mid_gap": {"about": "The guest comes from its element at 0 K, and any atom that it replaces returns to its own, so no compound limits their chemical potentials. The Fermi level is in the middle of HSE06's gap, and each method has its own lowest charge there. The elements have r²SCAN's structures and magnetic orders in each method, but for weak moments and moves worth under 0.05 eV, and any change that r²SCAN found in a larger supercell is added in each. Unless it's noted otherwise, the r²SCAN and rev-vdW-DF2 values are VASP's, shifted by our DFT code's difference from it on single points in r²SCAN. The HSE06 value comes from the same code and supercells as its levels, with no dispersion forces. The rev-vdW-DF2 value comes from single points in VASP on r²SCAN's structures and spins, at each charge within 0.5 eV of the lowest in r²SCAN. HSE06's and rev-vdW-DF2's formation energies haven't been checked against measurements. HSE06's value rests on elemental Nb, and a hybrid is poorly suited to a metal with partly filled d bands.", "r²SCAN": {"program": "VASP, shifted towards our DFT code", "charge": 1, "energy_eV": 2.2}, "HSE06": {"program": "our DFT code", "charge": 1, "energy_eV": 2.35, "by_charge_with_fermi_level_at_valence_band_top_eV": {"+1": 1.23}}, "rev-vdW-DF2": {"program": "VASP, shifted towards our DFT code", "charge": 1, "energy_eV": 2.45}, "agreement": {"on_the_sign": "they agree", "spread_eV": 0.25, "spread_as_percent_of_the_mean_size": 11}}, "explaining_quantities": {"about": "These are for the first supercell, and the charges that came out stable, except those whose energy is only an estimate. Each functional relaxes from the last one's structure, and stops once it's predicted to gain under 8 meV more (16 in r²SCAN, after its first step), so distances may be a few hundredths of an Å off its own minimum, or still the last one's. One k-point can split bonds that should be equal, by as much as 6% for a soft centre in a narrow gap, and so a splitting of that size doesn't show a real distortion. A guest's move off its site may be false too. Orbitals are Kohn–Sham ones at the supercell's one k-point, which misses the band edges, and count from that functional's own valence-band top with no correction for the cell's charge, so they aren't transition levels. The nearest atoms needn't all be bonded.", "host_band_edges_on_r²SCAN's_structure_with_the_mean_potentials_aligned": {"r²SCAN": {"valence_band_top_eV": 0.0, "conduction_band_bottom_eV": 1.72}, "HSE06": {"valence_band_top_eV": -0.49, "conduction_band_bottom_eV": 1.74}}, "host_static_permittivity_in_r²SCAN_principal_values": [9.9, 9.9, 9.9], "r²SCAN": {"moments_and_shares": "within VASP's atomic spheres", "nearest_atoms_of_the_replaced_atom_Å": {"C": [1.89, 1.89, 1.89, 1.89]}, "by_charge": {"+1": {"no_atom_moved_in_this_functional": true, "nearest_atoms_Å": {"C": [2.02, 2.02, 2.02, 2.02]}, "guest_off_its_site_Å": 0.01, "largest_move_of_a_host_atom_Å": 0.14, "the_cell's_moment_μB": 0, "highest_filled_orbital": {"eV": -0.26, "percent_on_the_guest": 2}, "lowest_empty_orbital": {"eV": 2.12, "percent_on_the_guest": 71}}, "0": {"nearest_atoms_Å": {"C": [2.03, 2.04, 2.08, 2.08]}, "guest_off_its_site_Å": 0.07, "largest_move_of_a_host_atom_Å": 0.19, "percent_of_the_trapped_carrier_on_the_guest": 76}}}, "HSE06": {"moments_and_shares": "Hirshfeld's and Voronoi's, in our DFT code", "nearest_atoms_of_the_replaced_atom_Å": {"C": [1.89, 1.89, 1.89, 1.89]}, "by_charge": {"+1": {"nearest_atoms_Å": {"C": [2.01, 2.01, 2.01, 2.01]}, "guest_off_its_site_Å": 0.01, "largest_move_of_a_host_atom_Å": 0.13, "the_cell's_moment_μB": 0, "highest_filled_orbital": {"eV": -0.27, "percent_on_the_guest": 1}, "lowest_empty_orbital": {"eV": 2.77, "percent_on_the_guest": 17}}}}, "DD-RSH-CAM": {"moments_and_shares": "Hirshfeld's and Voronoi's, in our DFT code", "nearest_atoms_of_the_replaced_atom_Å": {"C": [1.89, 1.89, 1.89, 1.89]}, "by_charge": {"+1": {"nearest_atoms_Å": {"C": [2.01, 2.01, 2.01, 2.01]}, "guest_off_its_site_Å": 0.01, "largest_move_of_a_host_atom_Å": 0.13, "the_cell's_moment_μB": 0, "highest_filled_orbital": {"eV": -0.28, "percent_on_the_guest": 1}, "lowest_empty_orbital": {"eV": 3.03, "percent_on_the_guest": 10}}, "0": {"no_atom_moved_in_this_functional": true, "nearest_atoms_Å": {"C": [2.03, 2.04, 2.08, 2.08]}, "guest_off_its_site_Å": 0.07, "largest_move_of_a_host_atom_Å": 0.19, "the_cell's_moment_μB": 1, "moment_on_the_guest_μB": 0.65, "highest_filled_orbital": {"eV": 1.77, "percent_on_the_guest": 51}, "lowest_empty_orbital": {"eV": 3.09, "percent_on_the_guest": 6}}}}}, "structure": {"host": {"relaxed_in": "r²SCAN", "relaxed_by": "our DFT code", "cell": {"a": 4.357}, "sites": [["Si", "4a", 0, 0, 0], ["C", "4c", 0.25, 0.25, 0.25]], "starting_structure": "a measured one from the Crystallography Open Database"}, "defect_in_r²SCAN": {"supercell_vectors_Å": [[0.0, -4.357, 8.713], [8.713, 0.0, 4.357], [-4.357, 8.713, 0.0]], "the_16_nearest_atoms_from_the_guest_by_charge_Å": {"+1": [["C", 1.16, -1.17, -1.16], ["C", -1.16, -1.17, 1.16], ["C", -1.17, 1.16, -1.17], ["C", 1.17, 1.16, 1.17], ["Si", -0.01, 2.2, 2.21], ["Si", 2.2, 0.0, -2.21], ["Si", -2.21, 0.01, 2.21], ["Si", 2.21, 2.2, -0.01], ["Si", -2.21, 2.21, 0.01], ["Si", 0.01, 2.21, -2.21], ["Si", -2.21, -2.21, -0.01], ["Si", -0.01, -2.22, -2.21], ["Si", -2.21, -0.02, -2.21], ["Si", 2.21, -0.02, 2.21], ["Si", 2.21, -2.22, 0.01], ["Si", 0.01, -2.22, 2.21]], "0": [["C", 1.2, -1.12, -1.2], ["C", -1.21, -1.11, 1.21], ["C", 1.17, 1.25, 1.18], ["C", -1.18, 1.24, -1.18], ["Si", 2.2, -2.14, 0.0], ["Si", -0.01, -2.14, -2.21], ["Si", -2.22, -2.13, 0.01], ["Si", -0.01, -2.13, 2.22], ["Si", 2.2, 0.08, 2.21], ["Si", 2.2, 0.07, -2.22], ["Si", -2.22, 0.08, -2.2], ["Si", -2.22, 0.07, 2.22], ["Si", 2.18, 2.27, 0.01], ["Si", -0.01, 2.27, -2.19], ["Si", 0.0, 2.28, 2.19], ["Si", -2.2, 2.27, 0.0]]}}}, "notes": {"on all the methods": ["Charges from +1 to −3 were calculated, in a supercell of 72 atoms whose images lie 9.7 Å apart. There, at one mean-value k-point, away from Γ, VASP relaxed 26 defect structures with PBEsol, and then, with r²SCAN, the best at each charge that the defect held. A relaxation stops, often at its first step in the second functional, once it is predicted to gain under 4 meV more in the first or 8 meV in the second (16 after its first step), and that gain is counted. One that runs out of steps may have up to 50 meV left. The size correction (after Kumagai and Oba) uses a static permittivity of 9.9. Of the structures in PBEsol, 8 began from random distortions, at charges of +1 and 0. Where PBEsol left other forms near the best there, the lowest few were relaxed in r²SCAN too. That stage found no clearly lower state that is counted.", "Only the nearest neighbours are listed, so longer bonds may be left out.", "Every value leaves out spin–orbit coupling, which in r²SCAN hardly changes the host's gap.", "The host was relaxed with its symmetry kept. On a coarser k-mesh that both codes took, VASP's gap with the supercell's PAW files differs from our DFT code's in HSE06 by +0.004 eV (+0.2%), and in DD-RSH-CAM by +0.025 eV (+1.0%).", "DD-RSH-CAM's share of exact exchange comes from the electronic permittivity in r²SCAN, and wasn't made self-consistent. Fitted to the screening in the random-phase approximation on r²SCAN's bands, its inverse range is 1.45 Å⁻¹.", "The search can still miss a lower structure. In 91 settled defects of a random sample, twelve further random starting structures at each charge that they held lowered the least energy at some Fermi level by over 0.1 eV in 11, in r²SCAN's first supercell. The median of those falls was 0.4 eV (17% of the gap), and the largest 1.9 eV. Counting unstable charges too, 27 of 424 states fell by over 0.1 eV. This record's values include no such further random structures.", "To scale any error here, 0.1 eV is 4.5% of this crystal's gap in HSE06. The tests and other runs of ours that the methods' notes cite mostly used earlier builds of the programs."], "on r²SCAN": ["Aligned by the mean electrostatic potential, HSE06's valence-band top lies 0.49 eV below r²SCAN's, and its conduction-band bottom 0.01 eV above r²SCAN's, whose gap is 1.72 eV with the supercell's settings. Unless it is said below, a deep level stays put while those edges move, so its depth changes by that edge's shift.", "With r²SCAN, VASP also relaxed the states that are stable or nearly so in a larger supercell, of 144 atoms whose images lie 12.7 Å apart, and corrected them likewise. That changed their energies by −0.01 eV at +1, +0.07 eV at 0 and +0.07 eV at 0 with the electron trapped. The results include those changes, while the structures and the relaxation that follows a capture are the first cell's. Any other charge takes the change of the nearest one that was repeated without a trapped carrier. Counting from the valence-band top, the first cell alone gave (+1/0) at 1.98 eV.", "At the level (+1/0) the electron is localised on a single Nb (one with 4 C neighbours). Its energy is taken from the orbital that it fills, in the distorted cell with that orbital empty, since r²SCAN would spread it out, and moves with the conduction-band bottom from r²SCAN to HSE06. It isn't known whether the defect can turn negative, since no starting structure put a second electron into the first one's distortion.", "At a charge of +1, it has 4 C at 2.02 Å, where Si had 4 C at 1.89 Å. At a charge of 0 the defect has the localised electron. 76% of its orbital is on one Nb. The Nb's 4 bonds to C, of 2.02 Å, lengthen by between 0.01 and 0.06 Å.", "At a charge of 0 the defect can capture a hole from the valence-band top, which frees 2.05 eV. The atoms then move, by 0.9 amu^½ Å in mass-weighted distance, and give 0.29 eV to phonons, so the emission peaks at 1.76 eV. Of that relaxation, 0.11 eV is the correction for the cell's size, mostly for the ions' polarisation beyond it. The motion and its forces are only those within the cell. By the forces that set off that motion, the phonons' mean energy is 84 meV, and so the Huang–Rhys factor is 3.5. That makes the band 0.37 eV wide at half its height in the cold, and 0.38 eV at 300 K. The two states' parabolas cross 2.6 eV up, which is the classical barrier to capture without light. Any error in HSE06's gap passes into these energies. Stiff modes rule the phonons' mean energy, so the Huang–Rhys factor is a lower bound. This isn't the light of a transition within Nb's own d or f shells, which wasn't calculated. In our tests of an earlier version of this method in GaN, emission peaks were 0.15 to 0.9 eV too low, or 4 to 26% of its gap.", "Where Nb has a partly filled d or f shell, its levels are less sure, since r²SCAN misplaces such a shell.", "With the Fermi level at the valence-band top, the formation energy is 7.07 eV at a charge of −1. By these runs that charge is never stable, and in a larger cell the defect may not keep it.", "The chemical potentials rest on energies at 0 K in r²SCAN, by our DFT code, of the elements, the host and any competing phases, each relaxed within its symmetry and searched for lower magnetic states in small cells. Those phases were picked from lists of known and predicted crystals by earlier calculations and learned potentials' estimates, so one may have been missed. Unmeasured cells that seem to be only the host with a little of the guest weren't counted."], "on HSE06": ["Our DFT code then relaxed the perfect cell and six of the defect's structures in HSE06, on the same lattice. The perfect cell's atoms hardly moved. The valence-band top is the perfect cell's highest level, moved by HSE06's step from its k-point to the true top, and the gap of 2.2 eV is HSE06's by our DFT code.", "At each structure's end our DFT code searched for a lower electronic state, with the net spin free. The atoms were held in that search, so it can miss a state that is lower only once they have moved. For the states that count it found none more than 0.03 eV lower.", "With r²SCAN, VASP also relaxed the states that are stable or nearly so in a larger supercell, of 144 atoms whose images lie 12.7 Å apart, and corrected them likewise. That changed their energies by −0.01 eV at +1 and +0.07 eV at 0. HSE06 wasn't run in that cell, and its energies at those charges are given the same changes. Any other charge takes the change of the nearest one that was repeated without a trapped carrier. Where its own electron is spread and not trapped, that state takes the change of the one without it.", "As the Fermi level rises through the gap, the defect's charge goes from +1 to 0. (+1/0) is shallow: no deeper state of its electron was found, and a hydrogen-like model with a calculated band mass of 0.29 free-electron masses binds it by roughly 0.041 eV. No negative state was found to be stable in the gap (but no starting structure put a second electron into the first one's distortion).", "Counting from the valence-band top, the study from r²SCAN's energies, in the same gap, has (+1/0) at 2.05 eV. That study's energy at a charge of 0 isn't plain r²SCAN's, whose self-interaction tends to spread a carrier. The trapped electron's energy is taken from its orbital, as calculated in the same structure without that carrier.", "At a charge of +1, it has 4 C at 2.01 Å, where Si had 4 C at 1.89 Å.", "The defect's own relaxation in HSE06 gained 0.00 eV at +1, 0.00 eV at 0 and 0.01 eV at −1.", "Where Nb has a partly filled d or f shell, its levels are less sure, since its starting structures and spins come from semilocal functionals, and a hybrid too can misplace such a shell.", "These further numbers aren't settled. States at a charge of −2 and −3 aren't counted, since a carrier is held only weakly or loosely, and a distortion that wasn't calculated might trap it. If they are counted, then by HSE06's own states, at +1, 0, −1, −2 and −3, the uncounted state at a charge of −3 misses being stable by 3.07 eV, and the uncounted state at a charge of −2 misses being stable by 1.68 eV. The energy of so spread an electron depends on the cell. At its one k-point, the perfect crystal's lowest empty level lies 0.73 eV above the conduction-band bottom, and the electron gains up to 0.18 eV by exchange with itself.", "A shallow level's depth isn't the hybrid's own, since the model takes the mass and permittivity that the study in r²SCAN used."], "on DD-RSH-CAM": ["Our DFT code then relaxed the perfect cell and six of the defect's structures in DD-RSH-CAM, on the same lattice. The perfect cell's atoms hardly moved. The valence-band top is the perfect cell's highest level, moved by DD-RSH-CAM's step from its k-point to the true top, and the gap of 2.4 eV is DD-RSH-CAM's by our DFT code. DD-RSH-CAM's share of exact exchange falls from 100% at short range to 15% at long range, which is the inverse of the crystal's electronic permittivity, and is half way between at 0.3 Å.", "At each structure's end our DFT code searched for a lower electronic state, with the net spin free. The atoms were held in that search, so it can miss a state that is lower only once they have moved. For the states that count it found none more than 0.03 eV lower.", "With r²SCAN, VASP also relaxed the states that are stable or nearly so in a larger supercell, of 144 atoms whose images lie 12.7 Å apart, and corrected them likewise. That changed their energies by −0.01 eV at +1 and +0.07 eV at 0. DD-RSH-CAM wasn't run in that cell, and its energies at those charges are given the same changes. Any other charge takes the change of the nearest one that was repeated without a trapped carrier. Where its own electron is spread and not trapped, that state takes the change of the one without it.", "As the Fermi level rises through the gap, the defect's charge goes from +1 to 0. (+1/0) lies 2.37 eV above the valence-band top and 0.08 eV below the conduction-band bottom. No negative state was found to be stable in the gap (but no starting structure put a second electron into the first one's distortion).", "Counting from the valence-band top, the study from r²SCAN's energies, in HSE06's gap of 2.2 eV, has (+1/0) at 2.05 eV. That puts (+1/0) 0.17 eV below HSE06's conduction-band bottom. That study's energy at a charge of 0 isn't plain r²SCAN's, whose self-interaction tends to spread a carrier. The trapped electron's energy is taken from its orbital, as calculated in the same structure without that carrier.", "At a charge of +1, it has 4 C at 2.01 Å, where Si had 4 C at 1.89 Å. At a charge of 0, with one unpaired electron and 64% of the atoms' spin on one Nb, it has 4 C at 2.03 to 2.08 Å, where Si had 4 C at 1.89 Å.", "The defect's own relaxation in DD-RSH-CAM gained 0.00 eV at +1, 0.00 eV at 0 and 0.02 eV at −1.", "Where Nb has a partly filled d or f shell, its levels are less sure, since its starting structures and spins come from semilocal functionals, and a hybrid too can misplace such a shell.", "These further numbers aren't settled. States at a charge of −2 and −3 aren't counted, since a carrier is held only weakly or loosely, and a distortion that wasn't calculated might trap it. If they are counted, then by DD-RSH-CAM's own states, at +1, 0, −1, −2 and −3, the uncounted state at a charge of −3 misses being stable by 2.68 eV, and the uncounted state at a charge of −2 misses being stable by 1.43 eV. The energy of so spread an electron depends on the cell. At its one k-point, the perfect crystal's lowest empty level lies 0.74 eV above the conduction-band bottom, and the electron gains up to 0.31 eV by exchange with itself."]}, "run_times": ["HSE06 single point, with a search for lower states, in our DFT code (72 atoms): 85 s on 8 vCPUs (AMD EPYC).", "HSE06 relaxation, with a search for lower states, in our DFT code (72 atoms): 34 s on 8 vCPUs (AMD EPYC).", "HSE06 band edges of the host in our DFT code (2 atoms): 5 s on 16 vCPUs (AMD EPYC).", "HSE06 relaxation, with a search for lower states, in our DFT code, 6 runs (72 atoms): 11 to 34 s each on one H200.", "DD-RSH-CAM single point, with a search for lower states, in our DFT code (72 atoms): 107 s on 8 vCPUs (AMD EPYC).", "DD-RSH-CAM relaxation, with a search for lower states, in our DFT code (72 atoms): 48 s on 8 vCPUs (AMD EPYC).", "DD-RSH-CAM band edges of the host in our DFT code (2 atoms): 7 s on 16 vCPUs (AMD EPYC).", "DD-RSH-CAM relaxation, with a search for lower states, in our DFT code, 6 runs (72 atoms): 18 to 59 s each on one H200.", "HSE06 single point of a reference in our DFT code, 2 runs (1 to 2 atoms): 7 to 13 s each on 8 vCPUs (AMD EPYC).", "r²SCAN single point, with a search for lower states, in our DFT code, 3 runs (72 atoms): 25 to 43 s each on 8 vCPUs (AMD EPYC, Intel Xeon).", "r²SCAN single point of a reference in our DFT code, 2 runs (1 to 2 atoms): 2 to 4 s each on 8 vCPUs (AMD EPYC)."]}